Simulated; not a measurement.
{"formula": "Sc0.877In0.123N", "space_group": "Fm-3m", "property": "random alloy", "of": {"alloy": "Sc1-xInxN", "x": 0.123}, "method": {"name": "r²SCAN on a special quasirandom cell of 130 atoms, at 0 K and without the entropy of mixing; the gap is HSE06's without spin–orbit coupling, self-consistent on one k-point, plus what a dense mesh adds in the end members, and with degenerate band edges averaged", "program": "The DFT code, and icet 4.0 for the arrangement", "known_error": "In our tests on seven alloys with a gap and no moments, whose interaction parameters were between 0 and 0.25 eV, those lay 0.03 eV from measured or fitted values on average, usually above."}, "notes": ["The distances are means over each shared site's 6 nearest atoms.", "The formation energy is relative to hcp Sc (ferromagnetic in r²SCAN, unlike the real metal; the moments lower it by about 40 meV per atom), tetragonal In and N₂ molecules.", "Our list of phases has no other structure of this formula, so none was compared."], "structure": {"cell": {"a": 4.519}, "sites": [[{"Sc": 0.877, "In": 0.123}, "4a", 0, 0, 0], ["N", "4b", 0.5, 0.5, 0.5]], "relaxed_in": "r²SCAN", "starting_structure": "one between the relaxed ScN and InN, both begun in the structure of ScN, which is a measured one from the Crystallography Open Database"}, "values": {"band_gap_eV": null, "end_members_gaps_in_this_structure_eV": {"ScN": 0.92, "InN": 0.96}, "mixing_energy_meV_per_atom": 15.6, "interaction_parameter_eV_per_shared_site": 0.289, "formation_energy_eV_per_atom": -1.887, "density_g_per_cm3": 4.86, "volume_Å3_per_atom": 11.53, "volume_above_vegards_law_percent": 0.1, "mean_nearest_neighbour_distances_Å": {"Sc–N": 2.25, "In–N": 2.31}}, "ground_state": {"method": "r²SCAN", "program": "dft", "energy_above_hull_meV_per_atom": 36}, "notes_on_the_results": {"notes": ["Its gap in HSE06 has no value. Taken as they stand, this cell's levels give 1.48 eV, but that is 0.4 eV above the line between the end members' gaps, and so small a cell probably lacks the clusters that would narrow it.", "Among measured and predicted phases the hull is of ScN (Fm-3m) and InN (P6_3mc), and lies 20 meV per atom below the end members in this structure, from which the mixing energy is taken.", "The structure is the supercell's average, in ScN's symmetry, and the atoms lie up to 0.08 Å from its sites. A learned potential took the relaxation's first steps, and DFT finished it."]}, "run_times": {"this_property": ["r²SCAN single point, 10 runs (2 atoms): from 2 s (7×7×7 k-mesh, spin-polarised) to 6 s (520 k-points) on 4 vCPUs (AMD EPYC), summing to 34 s.", "r²SCAN relaxation, 4 runs (2 atoms): from 2 s (9×9×9 k-mesh, 4 steps) to 6 s (7×7×7 k-mesh, 7 steps) on 4 vCPUs (AMD EPYC), summing to 17 s.", "r²SCAN relaxation (130 atoms, 2×2×2 k-mesh, 4 steps): 99 s on 16 vCPUs (AMD EPYC).", "r²SCAN single point with band energies, 8 runs (2 atoms): from 2 s (10×10×10 k-mesh, bands at 12 k-points) to 5 s (65 k-points, bands at 5 k-points) on 4 vCPUs (AMD EPYC), summing to 31 s.", "r²SCAN single point with band energies (130 atoms, 1 k-point, bands at 4 k-points): 34 s on 16 vCPUs (AMD EPYC).", "The learned potential PET-MAD, first guess at the structure, which DFT may not use (2 atoms): 15 s on 4 vCPUs (AMD EPYC).", "The learned potential PET-MAD, relaxations of the shaken end members, with the choice of their supercell (130 atoms): 32 s on 4 vCPUs (Intel Xeon).", "HSE06 single point with band energies, 4 runs (2 atoms, bands at 5 k-points): from 7 s (65 k-points) to 11 s (9×9×9 k-mesh) on 16 vCPUs (AMD EPYC), summing to 35 s.", "icet and the learned potential PET-MAD, search for a special quasirandom structure, and its relaxation to start DFT from (130 atoms): 23 s on 4 vCPUs (Intel Xeon).", "r²SCAN+SOC single point with band energies, 2 runs (2 atoms, 65 k-points, bands at 5 k-points): 5 to 7 s each on 4 vCPUs (AMD EPYC).", "HSE06 single point with unfolded bands (130 atoms, 1 k-point, bands at 2 k-points): 23 min on 16 vCPUs (AMD EPYC).", "Together these used 7.0 vCPU-hours.", "Its runs, timed or not, include those on its pure end members."]}}